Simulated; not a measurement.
{"formula": "InAlSnF6", "space_group": "Cm", "property": "effective masses", "method": {"name": "r²SCAN+rVV10 without spin–orbit coupling or phonons, as the bare bands' conductivity masses, averaged over each edge's carriers at 300 K", "program": "The DFT code and BoltzTraP2 26.3.1", "known_error": "We have no test on bands as narrow as its holes', whose masses depend strongly on the functional, and whose real carriers often hop as small polarons, while in our tests the electrons' masses of 12 semiconductors were 8% off HSE06's."}, "notes": ["The layers lie in the ab plane.", "A carrier's mass is the harmonic mean over directions.", "The distance to the next band is the least at one k-point, among the states within 0.1 eV of the edge.", "Spin–orbit coupling on its heavy atoms can change the masses markedly.", "Coordinates of k are in the reciprocal axes of the conventional cell.", "The remaining notes are on the crystal's structure and ground state.", "The gap of a halide in r²SCAN+rVV10 is typically 25 to 35% too narrow, by our tests."], "structure": {"cell": {"a": 9.117, "b": 6.019, "c": 4.92, "beta": 90.42}, "sites": [["In", "2a", 0, 0, 0], ["Al", "2a", 0.3351, 0, 0.4335], ["Sn", "2a", 0.6603, 0, 0.5322], ["F", "2a", 0.2013, 0, 0.6907], ["F", "2a", 0.4958, 0, 0.2008], ["F", "4b", 0.2395, 0.2162, 0.2507], ["F", "4b", 0.4477, 0.2078, 0.6101]], "relaxed_in": "r²SCAN+rVV10", "starting_structure": "a calculated one from the Alexandria database"}, "values": {"electron_mass_mₑ": 1.2, "electron_masses_by_direction_mₑ": {"at 8° from the normal to the ab plane": 0.85, "at 8° from a": 1.5, "along b": 1.6}, "electron_mass_within_layers_mₑ": 1.6, "electron_density_of_states_mass_mₑ": 1.3, "effective_density_of_conduction_states_at_300_K_per_cm3": 3.6e+19, "conduction_bottom_at": "zone-boundary point k = (1, 0, −0.5)", "distance_to_the_next_conduction_band_eV": 0.43, "hole_mass_mₑ": 4.5, "hole_masses_by_direction_mₑ": {"at 10° from the normal to the bc plane": 2.6, "along b": 4.5, "at 10° from c": 15}, "hole_mass_within_layers_mₑ": 3.4, "hole_density_of_states_mass_mₑ": 9.6, "effective_density_of_valence_states_at_300_K_per_cm3": 7.5e+20, "valence_top_at": "near k = (0.01, 0.55, −0.03)", "distance_to_the_next_valence_band_eV": 1.06}, "ground_state": {"method": "r²SCAN+rVV10", "program": "dft", "energy_above_hull_meV_per_atom": 93, "magnetic_order": "none"}, "notes_on_the_results": {"notes": ["The remaining notes are on the crystal's structure and ground state.", "The crystal's relaxation began in space group P1 with 9 atoms in the primitive cell, and ended within 0.03 Å of the higher symmetry of space group Cm."]}, "run_times": {"this_property": ["r²SCAN+rVV10 single point with band energies, 5 runs (9 atoms, 80 k-points): from 11 s (bands at 197 k-points) to 16 s (bands at 320 k-points) on 16 vCPUs (AMD EPYC), summing to 70 s.", "r²SCAN+rVV10 single point with band energies (9 atoms, 80 k-points, bands at 1 k-point): 10 s on 4 vCPUs (AMD EPYC).", "BoltzTraP2, band interpolation and Boltzmann transport (9 atoms, 3 bands, 701 irreducible k-points): 12 s on 4 vCPUs (Intel Xeon).", "Together these used 20 vCPU-minutes."]}}